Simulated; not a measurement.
{"formula": "Ru9Zn7Sb8", "space_group": "Fm-3m", "property": "relaxed structure and formation energy", "method": {"name": "r²SCAN", "program": "dft", "known_error": "On compounds other than oxides and halides in our tests, it missed measured formation enthalpies by 0.06 eV per atom and volumes by 1.6% on average. Its competing phases and elements may have used one too. Put on one zero, their energies agreed within 0.13 meV per atom in nine of ten, but about one magnetic run in fifty ended in another state."}, "notes": ["A learned potential took the relaxation's first steps, and DFT finished it. No distortion of lower symmetry was looked for, except any that an order of spins or orbitals brings, so the crystal may be unstable against one.", "The values with spin–orbit coupling rest on a further run, with no atom moved. All the others leave it out.", "The hull is built from a list of measured and predicted phases of these elements, in the same method. Most of those were relaxed by a learned potential and then loosely by DFT, which in a few left the potential's cell as it was.", "In our tests the cohesive energies of 22 transition metals missed by 0.4 eV per atom on average, and a compound carries its elements' errors in proportion.", "The states at the Fermi level are averaged over about 0.1 eV.", "A label such as Ru1 counts that element's sites, in the structure's order.", "The formation energy is relative to hcp Ru, hcp Zn and rhombohedral Sb.", "Our list of phases has no other structure of this formula, so none was compared."], "structure": {"cell": {"a": 11.904}, "sites": [["Ru", "4a", 0, 0, 0], ["Ru", "32f", 0.3765, 0.3765, 0.3765], ["Zn", "4b", 0.5, 0.5, 0.5], ["Zn", "24d", 0, 0.25, 0.25], ["Sb", "8c", 0.25, 0.25, 0.25], ["Sb", "24e", 0.2263, 0, 0]], "relaxed_in": "r²SCAN", "before_relaxation": {"source": "a measured one from the Crystallography Open Database", "space_group": "Fm-3m", "cell": {"a": 11.906}, "sites": [["Ru", "4a", 0, 0, 0], ["Ru", "32f", 0.377, 0.377, 0.377], ["Zn", "4b", 0.5, 0.5, 0.5], ["Zn", "24d", 0, 0.25, 0.25], ["Sb", "8c", 0.25, 0.25, 0.25], ["Sb", "24e", 0.226, 0, 0]]}}, "values": {"formation_energy_eV_per_atom": -0.224, "energy_above_hull_meV_per_atom": 0, "cohesive_energy_eV_per_atom": 3.86, "band_gap_eV": 0.0, "states_at_fermi_level_per_eV_per_atom": 0.38, "unenhanced_sommerfeld_coefficient_mJ_per_K2_per_mol_of_atoms": 0.88, "density_g_per_cm3": 9.22, "volume_Å3_per_atom": 17.57, "magnetic_order": "none", "formation_energy_with_spin_orbit_eV_per_atom": -0.22, "band_gap_with_spin_orbit_eV": 0.0, "states_at_fermi_level_with_spin_orbit_per_eV_per_atom": 0.36, "dimensions_of_bonding": 3, "is_polar": false, "nearest_neighbours_Å": {"Ru–Zn": 2.55, "Ru–Sb": 2.61}, "neighbours": {"Ru1": "6 Sb at 2.69 Å [octahedron]", "Ru2": "4 Zn (1 at 2.55 and 3 at 2.59 Å), 4 Sb (1 at 2.61 and 3 at 2.74 Å) and 3 Ru at 2.94 Å", "Zn1": "8 Ru at 2.55 Å [cube]", "Zn2": "4 Ru at 2.59 Å and 6 Sb (2 at 2.98 and 4 at 2.99 Å)", "Sb1": "4 Ru at 2.61 Å and 6 Zn at 2.98 Å", "Sb2": "5 Ru (1 at 2.69 and 4 at 2.74 Å) and 4 Zn at 2.99 Å"}, "shortest_distances_of_other_pairs_Å": {"Sb–Sb": 3.81}, "lowest_mixture_of_other_formulas": [{"formula": "RuSb2", "space_group": "Pnnm", "share_of_atoms": 0.5, "formation_energy_eV_per_atom": -0.286, "structure_is_from": "the Materials Project"}, {"formula": "RuZn3", "space_group": "I4/mmm", "share_of_atoms": 0.389, "formation_energy_eV_per_atom": -0.175, "structure_is_from": "the Materials Project"}, {"formula": "Ru", "share_of_atoms": 0.111}], "energy_above_that_mixture_meV_per_atom": -13}, "measured": ["Measured at an unlisted temperature: a = 11.906 Å (Xiong et al., Inorganic Chemistry, 2010; COD 4317047). The relaxed volume is 0.1% smaller. In the measured cell, the relaxed fractional coordinates put every atom within 0.01 Å of its measured place.", "Measured: volume 17.58 Å³/atom (293 K, diffraction)."], "notes_on_the_results": {"notes": ["The relaxed crystal is itself among the listed phases, one from the Materials Project, and the Materials Project or the COD lists a sample in its space group.", "No lower state came from starting with parallel or opposed spins."]}, "run_times": {"relaxation_and_ground_state": ["r²SCAN single point, 4 runs (24 atoms): from 14 s (108 k-points, light settings) to 31 s (6×6×6 k-mesh) on 4 vCPUs (AMD EPYC), summing to 83 s.", "r²SCAN single point, 8 runs (spin-polarised, light settings): from 12 s (24 atoms, 5×5×5 k-mesh) to 47 s (48 atoms, 54 k-points) on 16 vCPUs (AMD EPYC), summing to 3.4 min.", "r²SCAN relaxation (24 atoms, 5×5×5 k-mesh, 5 steps): 12 s on 16 vCPUs (AMD EPYC).", "r²SCAN single point with band energies (24 atoms, 5×5×5 k-mesh, bands at 29 k-points): 16 s on 16 vCPUs (AMD EPYC).", "r²SCAN single point with density of states (24 atoms, 4×4×4 k-mesh, 8×8×8 k-mesh for the density of states): 10 s on 16 vCPUs (AMD EPYC).", "r²SCAN+SOC single point with density of states (24 atoms, 4×4×4 k-mesh, 8×8×8 k-mesh for the density of states): 39 s on 16 vCPUs (AMD EPYC).", "Together these used 80 vCPU-minutes."]}}